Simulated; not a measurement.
{"formula": "Tl4Dy3YS8", "space_group": "R-3m", "property": "refractive index and optical absorption", "method": {"name": "r²SCAN+rVV10 by independent particles, moved to HSE06's gap, without excitons, local fields, phonons or spin–orbit coupling", "program": "our DFT code", "known_error": "We have no test with 4f electrons held in the core, and in our tests on 54 other crystals with direct gaps over 1.2 eV, it missed the refractive index measured below the gap by 3% on average."}, "notes": ["If p, d or f levels of Tl form a band edge, spin–orbit coupling mixes them, which can brighten a weak or forbidden transition, though not one that parity forbids, and can shrink the spread between polarisations. The 4f electrons of Dy are held in the core, so every transition from or to them is missing, and the real crystal can absorb light below these onsets.", "Spin–orbit coupling, which is left out, narrows the band gap by an estimated 0.13 eV, and may move the onsets by as much.", "The onsets share the error of HSE06's gap. In our tests on six semiconductors with 4f electrons in the core, HSE06's gap was narrower than the measured one, mostly an edge of absorption, by 0.35 eV on average and by up to 0.6.", "Coordinates of k are in the reciprocal axes of the conventional cell.", "The remaining notes are on the crystal's structure and ground state.", "Dy is calculated as trivalent, with its 4f electrons held in the core, so their moment and levels are left out. Its PAW file is pslibrary's, regenerated with an added f projector that was set by agreement with VASP.", "The gap in r²SCAN+rVV10 is typically 20 to 30% too narrow, by our tests.", "With spin–orbit coupling a gap in r²SCAN+rVV10 is usually too narrow, so it needn't be nearer the real one than the gap without.", "The ground state's values with spin–orbit coupling are our DFT code's without it, plus the changes that VASP finds in r²SCAN, since our DFT code can't add it with our PAW files that hold 4f electrons in the core."], "caution": "The crystal's structure or ground state is in some doubt; see the notes after the results.", "values": {"refractive_index_at_long_wavelengths": 2.58, "electronic_permittivity": 6.64, "refractive_index_at_589_nm": 2.75, "refractive_index_at_589_nm_by_polarisation": {"across c": 2.72, "along c": 2.82}, "birefringence_at_long_wavelengths": 0.08, "birefringence_at_589_nm": 0.1, "abbe_number": null, "onset_of_direct_absorption_at_1_per_μm_eV": 3.28, "onset_above_band_gap_eV": 1.23, "onset_of_direct_absorption_at_10_per_μm_eV": 3.73, "direct_absorption_at_589_nm_per_μm": 0, "efficiency_of_an_ideal_solar_cell_0.5_μm_thick_by_direct_absorption_percent": 1.4}, "structure": {"cell": {"a": 7.973, "c": 22.374}, "sites": [["Tl", "3a", 0, 0, 0], ["Tl", "9e", 0.5, 0, 0], ["Dy", "9d", 0.5, 0, 0.5], ["Y", "3b", 0, 0, 0.5], ["S", "6c", 0, 0, 0.2333], ["S", "18h", 0.1664, 0.8336, 0.1]], "relaxed_in": "r²SCAN+rVV10", "starting_structure": "a calculated one from the Alexandria database"}, "ground_state": {"method": "r²SCAN+rVV10", "program": "our DFT code", "energy_above_hull_meV_per_atom": 0, "magnetic_order_without_4f_moments": "none"}, "notes_on_the_results": {"notes": ["Every transition is moved up by 0.44 eV, which makes the least direct gap 2.36 eV, as in HSE06. The band gap in HSE06 is 2.05 eV, and without phonons nothing is absorbed between the two. The calculated cell is nearly 4 copies of a smaller one, whose bands it folds together, so the least direct gap here may be an indirect gap of that smaller cell.", "The transition across r²SCAN+rVV10's least direct gap, at the zone-boundary point k = (0, 0, 1.5) in this cell's folded zone, is forbidden or nearly so: its Kane energy 2|p|²/m is under 0.01 eV. The first transition at that point whose mean Kane energy is 1 eV or more lies 0.90 eV higher.", "Direct absorption that is under 1 per μm, but can still matter in a thick piece, begins at the least direct gap of 2.36 eV.", "Some polarisation reaches 1 per μm at 3.25 eV, and at 3.34 eV all of them do, a spread of 0.09 eV. By axis, it is first reached at 3.34 eV across c and 3.25 eV along c.", "Up to 9 eV, the mean ε₂, smoothed by 0.1 eV, has a peak of 16 at 4.6 eV.", "The mean index rises by 0.1473 from 656 to 486 nm, for an Abbe number of 11.9, which doesn't count, since the crystal absorbs at or near those wavelengths.", "Sunlight (AM1.5G) offers 13.5 mA/cm² above the band gap of 2.05 eV, of which a film 500 nm thick on a mirror, with no reflection at its front, absorbs 0.9 by direct transitions. With only the radiative loss of a perfect absorber with that gap, a film's efficiency would be 1.4%.", "The remaining notes are on the crystal's structure and ground state.", "The ground state's band edges weren't searched for again with spin–orbit coupling, so its gap with that may be too wide."]}, "run_times": {"this_property": ["Our DFT code, HSE06 single point with band energies (16 atoms, 25 k-points, bands at 1 k-point): 92 s on 16 vCPUs (Intel Xeon).", "Our DFT code, r²SCAN+rVV10 single point with independent-particle optics (16 atoms, 50 k-points, 167 bands, k·p interpolation between the k-points): 2.1 min on 4 vCPUs (Intel Xeon).", "Our DFT code, r²SCAN+rVV10 single point with independent-particle optics (16 atoms, 50 k-points, 1 k-point for the optics, 49 empty bands): 48 s on 4 vCPUs (Intel Xeon).", "Together these used 36 vCPU-minutes."]}}